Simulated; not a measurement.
{"step": "CoCl2* + SiCl3* → CoCl* + SiCl4*", "face": "CoSi₂(111)", "about": "Part of a network of reactions for the thermal atomic layer deposition of CoSi2 on itself. The slab was cut from the crystal at rev-vdW-DF2's lattice (a = 5.349 Å), and is 10.7 Å thick, with its lowest 50% of atoms held and Si outermost. In rev-vdW-DF2 it had the lowest surface energy of 18 endings of 9 low-index faces that aren't polar, each in its smallest cell, at chemical potentials midway between those of the film's equilibria with its two neighbouring solids. In rev-vdW-DF2's tests of this slab with Cl, CO and an adatom, a finer k-mesh than the energies' moved an energy of adsorption by up to 0.02 eV (1.6%), a wider cell (where the site was the same) by 0.01 eV (1.2%), and more held layers by 0.09 eV (7.5%), where the percentages are of those energies' mean size.", "method": "Plane-wave PAW DFT in our DFT code. rev-vdW-DF2 made the structures and vibrations, from starts that learned potentials proposed, and r²SCAN+rVV10, optB88-vdW and RPBE are single points on those structures. optB88-vdW is close kin to rev-vdW-DF2, so their agreement shows little, and RPBE has no dispersion, so it binds large fragments too weakly. A star marks what is adsorbed. Each fragment is alone in its cell on a clean face, where a film that grows is crowded and rough. Energies are electronic, with no zero-point energy unless they say so. The slab is Co36Si72, with its lowest 54 atoms held, in a cell of 1.12 nm² by 30 Å, with a dipole correction. Its k-mesh is 2×2 shifted for structures and 3×3 shifted for energies, which are extrapolated from a Gaussian smearing of 0.2 eV. Each energy had a search for lower electronic states. rev-vdW-DF2's also tested for a magnet, and the other methods have spin only where it found one. Wavenumbers are with the slab held still, so by the reduced mass the stretch of a bond to one of its atoms is too low, by up to about half where that atom is much the lighter. Reactants and products are each at their lowest found, and apart, from runs that aren't among those timed here. For a metal complex that any cycle doses, a whole silane, H2, O2, O3 and N2O, that is only among the forms in which it lands from the gas. Atoms count as bonded within 1.22 times the sum of their covalent radii plus 0.1 Å, and hollows of different stacking aren't told apart.", "search": "The learned potential PET-MAD began 36 scans and 80 guesses with the bonds half made, and refined the lowest, which it also tried at 24 other places. Another learned potential climbed from 32 copies of the lowest tops. DFT tried 2 of the lowest paths, and a lower one may exist. Moves between sites and conformers are taken to be faster than the step. One calculator jumped between all these structures, which is the likely cause of any warning on its trajectory's energy.", "known_errors": ["Against 15 barriers of small molecules on Ru, Rh, Ir and NiAl, derived from measurements (three are those of functionals that match molecular beams, one of them RPBE), the mean absolute error was 0.41 eV (46% of the mean size) in rev-vdW-DF2, 0.50 (55%) in r²SCAN+rVV10, 0.35 (39%) in optB88-vdW and 0.16 (18%) in RPBE. On average rev-vdW-DF2 put the 7 from the gas 0.56 eV (77%) too low, the 5 splittings on the surface 0.29 eV (31%) too low and the 3 recombinations 0.28 eV (22%) too high. In rev-vdW-DF2, 29 differences between them of over 0.2 eV (0.87 on average) were 58% off, and 86% had the right sign. So rev-vdW-DF2 missed our pass mark (0.2 eV and 25%, with differences under 50% off and 85% right in sign). RPBE met it. Trends between faces are barely tested. No measured case had a halogen, a precursor or a large ligand, or was on Mo or a silicide.", "In all 26 whole reactions that were checked against tabulated enthalpies (of metal halides, carbonyls and RuO₄), all four methods put the way from the gaseous precursor to the film too far uphill, by a mean 1.6 to 1.9 eV a molecule (47% to 57% of the mean size). Their spread doesn't show this error, and how it's shared among the steps is unknown.", "A random 162 steps were searched again on PET-MAD alone, about three times as hard and from another seed. In rev-vdW-DF2 its top was over 0.1 eV lower (about 14% of a typical barrier) in 24, and that much higher in 11. Only 10 of the lower ones were converged saddles that lead to the products, and those were at most 0.5 eV lower.", "As a test of the program alone, VASP made r²SCAN+rVV10 single points on the same structures for 1099 steps of smaller fragments without spin. Its barriers differed from our DFT code's by a mean 0.004 eV (0.6% of their mean size), and by at most 0.03."], "outcome": "The top is a saddle that was converged on DFT's forces, with a negative curvature along its mode. DFT relaxations from its two sides gave the structures before and after it. Those could stop at 0.05 eV/Å, so either may be a shelf and no true minimum.", "top_above_the_reactants_eV": {"rev-vdW-DF2": 1.13, "r²SCAN+rVV10": 1.35, "optB88-vdW": 1.05, "RPBE": 1.22, "range": "0.30 eV, 25% of their mean size (0.30 eV without RPBE)"}, "reaction_energy_eV": {"rev-vdW-DF2": 0.81, "r²SCAN+rVV10": 0.96, "optB88-vdW": 0.69, "RPBE": 0.28, "range": "0.68 eV, 99% of their mean size (0.27 eV without RPBE)", "signs": "agree"}, "rates": {"about": "By transition-state theory, at kT/h over the highest in free energy of the top and the two sides, with no tunnelling, diffusion or count of equivalent paths. Where two fragments meet, a constant is per site, and is to be multiplied by both coverages. The adsorbate's atoms vibrate harmonically on a rigid slab, with imaginary modes and those under 50 cm⁻¹ raised to that, which understates the entropy of what is loosely bound.", "°C": [200, 300, 400], "forward": {"rev-vdW-DF2_zero_point_change_to_the_top_eV": -0.02, "rev-vdW-DF2_prefactor_over_the_top_at_300_°C_per_s": "4.3e+12", "log10_rate_constant_per_s": {"rev-vdW-DF2": [0.7, 2.8, 4.3], "r²SCAN+rVV10": [-1.6, 0.9, 2.7], "optB88-vdW": [1.6, 3.6, 4.9], "RPBE": [-0.2, 2.1, 3.7], "range": [3.2, 2.7, 2.2], "range_without_RPBE": [3.2, 2.7, 2.2]}}, "backward": {"rev-vdW-DF2_zero_point_change_to_the_top_eV": -0.04, "rev-vdW-DF2_prefactor_over_the_top_at_300_°C_per_s": "1.5e+12", "log10_rate_constant_per_s": {"rev-vdW-DF2": [9.1, 9.7, 10.1], "r²SCAN+rVV10": [8.4, 9.1, 9.6], "optB88-vdW": [8.7, 9.4, 9.8], "RPBE": [2.5, 4.2, 5.4], "range": [6.6, 5.5, 4.7], "range_without_RPBE": [0.7, 0.6, 0.5]}}}, "in_rev-vdW-DF2": {"apart": {"CoCl2*": "Co to 3 Co and 4 Si; Cl to 1 Si (×2)", "SiCl3*": "Si to 1 Co", "CoCl*": "Co to 3 Co and 4 Si; Cl to 1 Si", "SiCl4*": "no bond to the slab"}, "along_the_path": {"before": {"eV_against_the_top_on_the_structures_mesh": -0.74, "parting_Co1–Cl2_Å": 2.34, "forming_Cl2–Si5_Å": 3.96, "bonded": "Co to 3 Co and 4 Si; Cl to 1 Si (×2); Si to 1 Si"}, "top": {"eV_against_the_top_on_the_structures_mesh": 0.0, "parting_Co1–Cl2_Å": 3.56, "forming_Cl2–Si5_Å": 2.67, "bonded": "Co to 3 Co and 4 Si; Cl to 1 Si (×2); Si to 1 Si; Cl to 1 Co"}, "after": {"eV_against_the_top_on_the_structures_mesh": -0.77, "parting_Co1–Cl2_Å": 4.17, "forming_Cl2–Si5_Å": 2.08, "bonded": "Co to 3 Co and 4 Si; Cl to 1 Si; Si to 1 Si; Cl to 1 Co and 1 Si"}}, "at_the_top": {"bonds_to_the_slab_Å": {"Co1–Si(s)": [2.23, 2.3, 2.31, 2.31], "Co1–Co(s)": [2.49, 2.5, 2.58], "Cl2–Si(s)": [2.27], "Cl3–Si(s)": [2.27], "Si5–Si(s)": [2.36], "Cl6–Co(s)": [2.41]}, "own_bonds_Å": {"Co1–Cl3": 2.31, "Cl2–Si5": 2.67, "Cl4–Si5": 2.06, "Si5–Cl6": 2.4, "Si5–Cl7": 2.06}, "bader_charge_e": -1.66, "bader_charges_e": {"Co1": -0.11, "Cl2": -0.67, "Cl3": -0.6, "Cl4": -0.71, "Si5": 1.7, "Cl6": -0.57, "Cl7": -0.71}, "work_function_eV": {"clean": 5.15, "with_it": 5.4}, "d_band_centre_of_the_bonded_atoms_when_clean_eV": -1.26, "largest_move_of_a_slab_atom_Å": 0.5, "wavenumbers_cm-1": "117i 31 43 63 68 78 106 113 126 149 152 174 183 196 197 222 244 249 286 516 549", "structure_Å": "Co1 0.00 0.00 0.63; Cl2 -1.93 2.40 2.43; Cl3 -0.01 -1.58 2.32; Cl4 1.29 2.77 3.33; Si5 0.10 4.13 2.33; Cl6 1.90 5.66 1.90; Cl7 -0.92 5.33 3.66; Si(s) 0.05 -0.04 -1.59; Co(s) -1.86 -1.05 -0.66; Co(s) 1.90 -1.13 -0.70; Co(s) 0.04 2.09 -0.71; Si(s) 0.04 -2.26 0.16; Si(s) -1.86 1.35 0.42; Si(s) 1.96 1.08 0.08; Si(s) -0.07 4.26 -0.02; Co(s) 1.92 5.44 -0.51"}}, "notes": ["SiCl4* is taken as it lands from the gas, with no full bond from its Si to the slab. A form with one may be much lower, and may be the one in which it lands on another face.", "Past the top further bonds part, to give CoCl* + SiCl3* + Cl*, so the path doesn't end at the equation's products, and any backward rate follows only from detailed balance."], "run_times": ["a search for a fragment's poses with the learned potential PET-MAD (111 atoms): 1,272 s on 16 vCPUs (AMD EPYC).", "a search for a step's saddles with the learned potential PET-MAD (115 atoms): 4,961 s on 16 vCPUs (AMD EPYC).", "rev-vdW-DF2 search for a saddle and its ends in our DFT code, with the learned potential PET-MAD choosing the steps (115 atoms): 1,111 s on 16 vCPUs (AMD EPYC).", "rev-vdW-DF2 relaxation of a slab in our DFT code (108 atoms): 32 s on 16 vCPUs (AMD EPYC).", "rev-vdW-DF2 single point on a slab in our DFT code, with a search for lower electronic states, 3 runs (108 to 115 atoms): 27 to 1,307 s each on 16 vCPUs (AMD EPYC).", "r²SCAN+rVV10 single point on a slab in our DFT code, with a search for lower electronic states, 2 runs (108 to 115 atoms): 159 to 295 s each on 16 vCPUs (AMD EPYC, Intel Xeon).", "optB88-vdW single point on a slab in our DFT code, with a search for lower electronic states, 2 runs (108 to 115 atoms): 43 to 89 s each on 16 vCPUs (AMD EPYC).", "RPBE single point on a slab in our DFT code, with a search for lower electronic states, 2 runs (108 to 115 atoms): 38 to 52 s each on 16 vCPUs (AMD EPYC).", "searches for saddles and their ends with a learned potential, and not DFT (115 atoms): 24 s on one shared H100.", "rev-vdW-DF2 force constants of an adsorbate by finite differences in our DFT code, 2 runs (115 atoms): 394 to 529 s each on 16 vCPUs (AMD EPYC)."]}